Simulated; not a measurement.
{"material": "amorphous SiO₂/largely crystalline HfO₂ with an oxide layer of 50% B and 50% P", "family": "dipole layers between amorphous silica and largely crystalline hafnia", "design": {"dopant": "P", "codopant": "B", "share": 50}, "added_cations_1e14_per_cm2": {"B": 3.63, "P": 3.63}, "method": "Learned potentials made this structure. NEP89 quenched the two films, and PET-MAD relaxed them, and then, with every mass set to 25 u, melted the middle of the stack at 5000 K, held it at 3200 K for 4.5 ps, cooled it to 1400 K in 9 ps and then to 100 K, and relaxed it. r²SCAN at 500 eV (PAW, Γ point, dipole correction) then relaxed it for up to 12 steps, towards 0.12 eV/Å. Atoms tagged 0 stayed where the potentials put them, and those tagged 2 moved as one body. The undoped stacks' and crystalline oxides' values were calculated beforehand in the DFT code, with the same PAW files. A threshold shift is the vacuum step of a blank, which is the same stack with a layer of HfO₂, less this stack's. In trials with P alone, no chain of bonds joined the silica to the hafnia in 3 of 16 cells. The shift of such a cell is that of two separate faces with the oxide between them, and not of a bonded gate stack.", "check_against_measurements": "This method missed its check: for six elements, differences between mean shifts were 0.32 V off, where 0.25 was allowed and predicting no change gives 0.44. That supports a large change's direction, and not its size. The other quantities are unchecked. No measured shift was compared for B. No measured shift was compared for P.", "limits": "There is no silicon channel, gate metal or fixed charge, and the layer was put at the interface by hand. The potentials have no explicit long-range electrostatics. PET-MAD's energies favour large dipoles more than r²SCAN's do, so it probably exaggerates differences between layers. The slab's free faces can set its gap. The melt's height is fixed by an assumed volume for each oxide, which the added thickness mostly repeats.", "note": "This is one small glass. Its step scatters from glass to glass by 0.6 to 1.2 V, depending on the layer, so only the mean of many is a prediction. A state's shares are as the DFT code divides it among the atoms, and another division would give other shares.", "zero_of_the_shifts": "The blank only adds HfO₂ to HfO₂, which should shift nothing, yet its vacuum step lies 0.26 ± 0.05 V from that of the stack with no layer, for an unknown cause. So the zero of these shifts is unsure by about that much, and those from the blank were mostly more negative than the measured ones.", "threshold_shift_of_all_cells_V": {"mean": -0.343, "standard_error": 0.113, "cells": 126, "mean_from_the_stack_with_no_layer": -0.078}, "r2SCAN": {"vacuum_step_hafnia_less_silica_eV": -0.342, "slab_gap_eV": 4.1, "highest_filled_state_shares": {"Si": 0.0, "O": 0.95, "Hf": 0.05, "B": 0.0, "P": 0.0}, "lowest_empty_state_shares": {"Si": 0.0, "O": 0.38, "Hf": 0.61, "B": 0.0, "P": 0.0}, "threshold_shift_V": -1.352, "largest_force_left_eV_per_angstrom": 0.108, "dopants": {"B": {"effective_coordination_number": 3.19, "oxygen_bond_angstrom": 1.392, "share_of_its_oxygens_on_Si": 0.69, "share_of_its_oxygens_on_Hf": 0.54}, "P": {"effective_coordination_number": 3.92, "oxygen_bond_angstrom": 1.537, "share_of_its_oxygens_on_Si": 0.31, "share_of_its_oxygens_on_Hf": 0.69}}, "Si_O_Si_bridges": 40, "oxygens_on_one_Si": 16, "O_O_bonds": 0}, "structure_from_the_learned_potentials": {"cell_angstrom": [10.5, 10.5, 30.0], "elements": "Si O O O O O Si O O O O O Si Si O Si O O O Si O O O Si O Si Si Si O O Si Si O Si Si Si O O O Si Si O Si O O Si O O O O O Si O Si O O O O Si O Si O Si O O O O O O O O O O O O O O O Hf Hf O O O O O Hf Hf Hf Hf O O O O O O O Hf O Hf Hf O Hf O Hf Hf O O O O O Hf O O O O O O Hf O O O Hf O O Hf Hf O Hf O O Hf O Hf Hf O Hf O O O O O O Hf Hf O O O O O B O O O O O O P O P O O O B B O P P B", "tags": "110111110011111110000100100001110110001000001000001010101010001011100111111222121221212111212211212222212221112112122112121111122212212211122211111111111111111111111111", "positions_angstrom": [[0.164, 3.164, 11.234], [4.781, 0.155, 13.806], [5.498, 1.942, 8.034], [5.038, 7.775, 11.965], [8.321, 3.032, 13.691], [3.556, 8.343, 9.909], [2.602, 7.036, 9.607], [1.448, 2.996, 14.737], [8.62, 5.064, 6.934], [3.021, 6.167, 8.24], [2.715, 2.294, 12.785], [0.29, 2.778, 12.812], [4.93, 8.738, 10.675], [6.96, 3.31, 12.881], [8.079, 6.125, 15.083], [7.16, 5.834, 16.432], [8.97, 8.365, 13.637], [2.45, 4.68, 6.031], [6.457, 4.384, 8.263], [3.416, 8.642, 6.495], [3.221, 0.674, 7.674], [8.115, 5.821, 9.583], [1.993, 8.897, 7.291], [6.089, 3.212, 7.211], [6.735, 8.021, 14.038], [8.752, 9.887, 7.556], [2.376, 6.126, 6.725], [6.188, 8.374, 8.046], [5.011, 3.895, 6.208], [3.753, 1.751, 10.18], [3.067, 5.26, 12.178], [5.775, 0.414, 12.56], [9.232, 0.253, 6.256], [8.341, 5.153, 11.039], [3.725, 9.685, 14.576], [0.744, 7.982, 7.817], [3.233, 3.182, 8.026], [9.786, 8.64, 7.728], [1.095, 7.594, 9.348], [7.53, 5.58, 8.05], [8.826, 3.444, 6.835], [0.48, 1.343, 7.874], [0.002, 1.269, 6.314], [3.533, 9.895, 5.464], [2.55, 6.198, 10.964], [3.462, 3.5, 6.427], [7.404, 2.807, 6.364], [4.726, 8.61, 7.428], [8.807, 0.345, 8.875], [3.287, 2.171, 5.52], [6.034, 4.304, 13.762], [3.953, 1.818, 8.575], [3.982, 4.109, 11.46], [2.821, 0.724, 6.067], [7.265, 4.02, 11.444], [9.991, 2.781, 5.907], [6.112, 1.966, 12.473], [9.069, 2.975, 8.377], [8.02, 6.951, 13.708], [6.768, 6.92, 7.628], [9.789, 1.638, 8.934], [0.836, 6.633, 6.887], [3.073, 2.781, 11.242], [7.237, 9.408, 7.382], [5.134, 10.258, 11.233], [10.035, 1.873, 10.494], [9.832, 4.525, 11.037], [3.229, 7.18, 5.814], [1.272, 0.677, 5.553], [8.221, 6.236, 12.306], [5.169, 1.785, 15.875], [6.148, 8.491, 9.652], [3.056, 7.415, 18.368], [1.085, 5.699, 20.41], [6.462, 2.891, 20.024], [10.239, 5.271, 24.486], [2.182, 5.277, 24.526], [7.75, 3.528, 22.718], [9.843, 2.766, 14.968], [1.034, 0.021, 24.106], [8.587, 2.071, 16.258], [10.277, 3.52, 22.529], [2.183, 8.77, 24.526], [8.05, 4.918, 17.451], [4.984, 5.283, 24.467], [0.27, 10.163, 20.324], [3.615, 8.775, 22.991], [0.347, 3.803, 20.474], [9.78, 6.978, 20.244], [0.982, 8.227, 20.158], [4.985, 1.782, 24.469], [0.862, 1.721, 20.262], [10.276, 7.022, 22.53], [5.025, 7.027, 22.509], [0.088, 0.641, 15.571], [3.916, 1.623, 20.752], [8.867, 5.278, 23.014], [2.438, 1.84, 17.028], [8.867, 1.778, 23.013], [1.035, 7.023, 24.108], [7.752, 7.03, 22.718], [6.275, 0.031, 24.101], [4.984, 8.78, 24.465], [3.058, 9.206, 17.676], [1.036, 3.522, 24.108], [2.496, 0.023, 22.708], [5.024, 3.526, 22.513], [4.447, 3.22, 18.404], [9.179, 5.165, 20.915], [2.401, 3.597, 19.86], [6.277, 3.529, 24.1], [7.674, 9.328, 17.75], [3.694, 8.689, 20.917], [7.424, 5.28, 24.53], [4.538, 0.453, 18.416], [2.499, 3.526, 22.711], [10.24, 8.779, 24.485], [8.916, 0.297, 17.031], [7.886, 7.315, 19.311], [2.186, 1.772, 24.525], [7.639, 1.509, 18.439], [6.277, 7.03, 24.098], [3.893, 5.466, 20.858], [3.404, 8.452, 13.601], [2.624, 7.01, 20.234], [5.684, 1.92, 17.674], [10.053, 0.016, 18.554], [3.616, 1.775, 22.994], [7.427, 1.782, 24.536], [7.748, 0.032, 22.719], [2.528, 1.765, 19.014], [7.424, 8.782, 24.531], [3.615, 5.278, 22.993], [3.257, 2.231, 15.288], [2.496, 7.025, 22.706], [8.866, 8.781, 23.012], [9.221, 8.876, 20.918], [5.87, 4.974, 16.035], [4.212, 9.268, 16.028], [5.023, 0.028, 22.512], [10.244, 1.772, 24.482], [10.275, 0.019, 22.526], [4.444, 3.641, 20.369], [4.857, 10.2, 20.346], [7.244, 10.153, 12.834], [10.125, 4.416, 16.205], [5.707, 8.612, 19.098], [6.719, 0.422, 20.419], [1.836, 4.589, 12.961], [5.283, 4.419, 14.908], [9.99, 3.736, 18.607], [1.446, 9.426, 16.535], [3.874, 6.195, 13.219], [1.652, 3.256, 10.593], [7.925, 10.041, 15.244], [8.736, 1.879, 20.764], [9.641, 4.848, 17.603], [2.379, 0.196, 14.755], [7.444, 1.701, 19.996], [10.085, 6.198, 18.13], [6.618, 7.172, 17.186], [2.26, 10.26, 19.267], [1.603, 3.217, 13.332], [1.256, 10.432, 15.652], [4.009, 4.018, 14.985], [6.998, 8.137, 18.415], [7.721, 9.266, 14.004], [4.125, 7.492, 12.944]]}, "structure_after_r2SCAN": {"cell_angstrom": [10.5, 10.5, 30.0], "elements": "Si O O O O O Si O O O O O Si Si O Si O O O Si O O O Si O Si Si Si O O Si Si O Si Si Si O O O Si Si O Si O O Si O O O O O Si O Si O O O O Si O Si O Si O O O O O O O O O O O O O O O Hf Hf O O O O O Hf Hf Hf Hf O O O O O O O Hf O Hf Hf O Hf O Hf Hf O O O O O Hf O O O O O O Hf O O O Hf O O Hf Hf O Hf O O Hf O Hf Hf O Hf O O O O O O Hf Hf O O O O O B O O O O O O P O P O O O B B O P P B", "tags": "110111110011111110000100100001110110001000001000001010101010001011100111111222121221212111212211212222212221112112122112121111122212212211122211111111111111111111111111", "positions_angstrom": [[0.272, 3.103, 11.231], [4.693, 0.201, 13.721], [5.498, 1.942, 8.034], [5.278, 7.488, 11.794], [8.487, 2.757, 13.574], [3.599, 8.244, 9.944], [2.602, 6.975, 9.637], [1.681, 2.685, 14.712], [8.62, 5.064, 6.934], [3.021, 6.167, 8.24], [2.877, 2.143, 12.728], [0.455, 2.66, 12.786], [4.999, 8.611, 10.663], [7.145, 3.131, 12.789], [8.278, 5.876, 15.002], [7.423, 5.494, 16.368], [8.966, 8.241, 13.68], [2.45, 4.68, 6.031], [6.457, 4.384, 8.263], [3.416, 8.642, 6.495], [3.221, 0.674, 7.674], [8.184, 5.77, 9.559], [1.993, 8.897, 7.291], [6.089, 3.212, 7.211], [6.754, 7.748, 14.05], [8.752, 9.887, 7.556], [2.376, 6.126, 6.725], [6.188, 8.374, 8.046], [5.011, 3.895, 6.208], [3.832, 1.652, 10.162], [3.171, 5.144, 12.166], [5.814, 0.315, 12.542], [9.232, 0.253, 6.256], [8.461, 5.065, 10.992], [3.765, 9.472, 14.328], [0.744, 7.982, 7.817], [3.233, 3.182, 8.026], [9.786, 8.64, 7.728], [1.114, 7.576, 9.35], [7.53, 5.58, 8.05], [8.826, 3.444, 6.835], [0.48, 1.343, 7.874], [0.002, 1.269, 6.314], [3.533, 9.895, 5.464], [2.581, 6.097, 10.981], [3.462, 3.5, 6.427], [7.404, 2.807, 6.364], [4.726, 8.61, 7.428], [8.807, 0.345, 8.875], [3.287, 2.171, 5.52], [6.248, 4.146, 13.667], [3.953, 1.818, 8.575], [4.077, 4.021, 11.394], [2.821, 0.724, 6.067], [7.452, 3.862, 11.359], [9.991, 2.781, 5.907], [6.238, 1.827, 12.356], [9.069, 2.975, 8.377], [8.107, 6.772, 13.687], [6.768, 6.92, 7.628], [9.789, 1.638, 8.934], [0.836, 6.633, 6.887], [3.175, 2.69, 11.213], [7.237, 9.408, 7.382], [5.124, 10.101, 11.279], [10.072, 1.854, 10.487], [9.981, 4.491, 11.022], [3.229, 7.18, 5.814], [1.272, 0.677, 5.553], [8.308, 6.13, 12.251], [5.542, 1.633, 15.63], [6.216, 8.51, 9.629], [3.523, 7.207, 18.116], [1.559, 5.392, 20.122], [6.957, 2.663, 19.732], [10.74, 4.93, 24.26], [2.683, 4.936, 24.3], [8.251, 3.188, 22.492], [10.024, 2.443, 14.862], [1.535, -0.319, 23.88], [8.753, 1.739, 16.124], [10.778, 3.18, 22.303], [2.684, 8.43, 24.3], [8.35, 4.561, 17.337], [5.485, 4.942, 24.241], [0.758, 9.852, 20.137], [4.116, 8.435, 22.765], [0.823, 3.481, 20.246], [10.269, 6.641, 20.046], [1.459, 7.918, 19.893], [5.486, 1.441, 24.243], [1.342, 1.421, 20.049], [10.777, 6.682, 22.304], [5.526, 6.687, 22.283], [0.216, 0.316, 15.402], [4.379, 1.325, 20.518], [9.368, 4.938, 22.788], [2.881, 1.293, 16.774], [9.368, 1.438, 22.787], [1.536, 6.683, 23.882], [8.254, 6.69, 22.492], [6.776, -0.31, 23.875], [5.485, 8.439, 24.239], [3.314, 8.978, 17.424], [1.537, 3.182, 23.882], [2.997, -0.318, 22.482], [5.525, 3.185, 22.287], [4.846, 2.823, 18.185], [9.684, 4.818, 20.7], [2.864, 3.299, 19.62], [6.778, 3.189, 23.875], [8.365, 8.759, 17.67], [4.15, 8.36, 20.699], [7.925, 4.94, 24.304], [5.041, 0.122, 18.143], [3.0, 3.185, 22.485], [10.741, 8.438, 24.259], [9.258, -0.049, 16.963], [8.28, 6.803, 19.269], [2.687, 1.431, 24.299], [8.039, 1.064, 18.297], [6.778, 6.69, 23.872], [4.366, 5.15, 20.613], [3.599, 8.345, 13.219], [3.112, 6.705, 19.981], [6.157, 1.632, 17.397], [10.522, -0.21, 18.382], [4.117, 1.434, 22.768], [7.928, 1.441, 24.31], [8.25, -0.309, 22.493], [3.007, 1.484, 18.777], [7.925, 8.441, 24.305], [4.116, 4.937, 22.767], [3.595, 1.887, 15.02], [2.997, 6.685, 22.48], [9.368, 8.44, 22.786], [9.701, 8.556, 20.674], [6.118, 4.645, 15.979], [4.376, 9.017, 15.709], [5.524, -0.312, 22.286], [10.745, 1.432, 24.256], [10.776, -0.322, 22.3], [4.922, 3.33, 20.14], [5.285, 9.888, 20.105], [7.177, 9.944, 12.915], [10.343, 4.121, 15.995], [6.295, 8.364, 19.042], [7.086, 0.238, 20.341], [2.012, 4.429, 13.006], [5.503, 4.158, 14.832], [10.388, 3.409, 18.388], [1.626, 9.118, 16.355], [4.051, 6.045, 13.177], [1.75, 3.156, 10.572], [7.808, 9.808, 15.335], [9.188, 1.582, 20.542], [9.953, 4.525, 17.43], [2.388, -0.131, 14.486], [7.87, 1.422, 19.822], [10.423, 5.879, 17.906], [6.931, 6.814, 17.172], [2.763, 9.979, 19.11], [1.778, 3.046, 13.35], [1.387, 10.105, 15.461], [4.228, 3.748, 14.861], [7.498, 7.718, 18.371], [7.668, 9.052, 14.081], [4.35, 7.29, 12.774]]}, "run_times": ["melt and quench of 2 cells with the learned potential PET-MAD, 64 runs (168 atoms): 2,124 to 6,098 s each on 4 vCPUs (AMD EPYC, Intel Xeon).", "r²SCAN relaxation, 128 runs (168 atoms): 118 to 1,279 s each on 16 vCPUs (AMD EPYC, Intel Xeon).", "HSE06 single point, 4 runs (168 atoms): 417 to 1,063 s each on 16 vCPUs (AMD EPYC, Intel Xeon)."]}